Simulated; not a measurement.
{"formula": "Zn3Ga2", "space_group": "R-3m", "property": "Bader charges", "method": {"name": "r²SCAN, with Bader's analysis of the density", "program": "our DFT code", "known_error": "In our tests on over 100 crystals, our DFT code's and VASP's mean charges of an element differed by 0.01 e in the median, and by about 0.3 e at most, in perchlorates, where our DFT code's match a calculation with all the electrons."}, "notes": ["A Bader charge is not an oxidation state: in a salt it's usually smaller, and in an alloy it also counts how the atoms share the space.", "Our own script averages the atoms' charges, and gives any maximum of the density on a bond between two like atoms of a non-metal or metalloid to those atoms.", "Electrons between the atoms, as in an electride, count as an atom's unless the density has a maximum there."], "structure": {"cell": {"a": 2.766, "c": 35.326}, "sites": [["Zn", "3a", 0, 0, 0], ["Zn", "6c", 0, 0, 0.3957], ["Ga", "6c", 0, 0, 0.2033]], "relaxed_in": "r²SCAN", "starting_structure": "a calculated one from the Alexandria database"}, "values": {"mean_charges_e": {"Zn": 0.01, "Ga": -0.01}, "mean_basin_volumes_Å3": {"Zn": 14.8, "Ga": 16.8}}, "ground_state": {"method": "r²SCAN", "program": "our DFT code", "energy_above_hull_meV_per_atom": 83, "magnetic_order": "none"}, "run_times": {"this_property": ["Our DFT code, r²SCAN single point with Bader charges (5 atoms, 1,323 k-points): 14 s on 4 vCPUs (AMD EPYC)."]}}